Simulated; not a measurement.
{"series": "Permittivity and gap: perovskite SrTiO₃ with n times 1 Ba for Sr, with its cations in a quasi-random order, as a (110) film clamped to the lattice of SrRuO₃", "what_changes": "the share", "about": "These values are gathered from the members' own records, and the series may have further members that aren't given here. A pair of members is compared in the methods that have both. The methods disagree on it if two put it in opposite orders, each by more than any stated margin, and it's otherwise too close to tell if one is within that margin. Signs are counted likewise. A percentage is null where the mean size is within the margin. Agreement between methods doesn't show that they're right.", "quantities": [{"quantity": "1000 over the static permittivity normal to the film", "methods_and_checks": [{"for": ["n = 0"], "about": "DFT in VASP at 0 K, in small ordered cells, from structures that the learned potential PET-MAD proposed. Each functional has its own relaxations. A ferroelectric cell's permittivity is that of one frozen domain. So a dopant or strain that makes it more polar can lower it here, and yet raise it at room temperature, by bringing the Curie point nearer. No such permittivity has a check against measurements. Of the checks against measurements that bear on such cells, r²SCAN+rVV10 passed 2 and missed 3, as the members' records say. Undoped SrTiO₃ is slightly ferroelectric here in r²SCAN+rVV10 and PBEsol, but not in the LDA, so a change that undoes this can raise its permittivity. The real crystal isn't polar even when cold, because of its ions' quantum motion, which is left out here."}, {"for": ["n = 1 in 4 formula units, Sr₃BaTi₄O₁₂", "n = 4 in 8 formula units, Sr₄Ba₄Ti₈O₂₄"], "about": "DFT in VASP at 0 K, in small ordered cells, from structures that the learned potential PET-MAD proposed. Each functional has its own relaxations. A ferroelectric cell's permittivity is that of one frozen domain. So a dopant or strain that makes it more polar can lower it here, and yet raise it at room temperature, by bringing the Curie point nearer. No such permittivity has a check against measurements. Of the checks against measurements that bear on such cells, r²SCAN+rVV10 passed 2 and missed 4, as the members' records say. It missed the check of changes with doping and alloying. A doped cell is one arrangement in one shape of cell, either of which can decide the sign of a change. Undoped SrTiO₃ is slightly ferroelectric here in r²SCAN+rVV10 and PBEsol, but not in the LDA, so a change that undoes this can raise its permittivity. The real crystal isn't polar even when cold, because of its ions' quantum motion, which is left out here."}], "members": [{"member": "n = 0", "note": "By formal charges, its ions' shifts give a polarisation in µC/cm² of 11 in r²SCAN+rVV10, 14.3 in PBEsol and 2.9 in the LDA. Its own record lists a doubt.", "r²SCAN+rVV10": 2.5, "PBEsol": 5.0, "LDA": 0.7}, {"member": "n = 1 in 4 formula units, Sr₃BaTi₄O₁₂", "note": "By formal charges, its ions' shifts give a polarisation in µC/cm² of 13.4 in r²SCAN+rVV10, 15.6 in PBEsol and 8.4 in the LDA. Its own record lists a doubt.", "r²SCAN+rVV10": 8.0, "PBEsol": 9.2, "LDA": 3.8}, {"member": "n = 4 in 8 formula units, Sr₄Ba₄Ti₈O₂₄", "note": "As the cell repeats, its added Ba atoms form an endless network of sites under 4 Å apart. By formal charges, its ions' shifts give a polarisation in µC/cm² of 16.3 in r²SCAN+rVV10, 17.3 in PBEsol and 11.4 in the LDA. Its own record lists a doubt.", "r²SCAN+rVV10": 14.7, "PBEsol": 14.3, "LDA": 6.7}], "agreement": {"margin": 0.3, "all methods": {"on_each_member's_sign": {"agree": 3, "disagree": 0}, "on_each_pair's_order": {"agree": 3, "disagree": 0}}, "PBEsol against r²SCAN+rVV10": {"on_each_member's_sign": {"agree": 3, "disagree": 0}, "on_each_pair's_order": {"agree": 3, "disagree": 0}, "mean_difference": 1.1, "mean_absolute_difference_as_percent_of_the_mean_size": 16.3, "mean_absolute_difference_in_changes_between_members_as_percent_of_their_mean_size": 23.8}, "LDA against r²SCAN+rVV10": {"on_each_member's_sign": {"agree": 3, "disagree": 0}, "on_each_pair's_order": {"agree": 3, "disagree": 0}, "mean_difference": -4.67, "mean_absolute_difference_as_percent_of_the_mean_size": 55.6, "mean_absolute_difference_in_changes_between_members_as_percent_of_their_mean_size": 50.8}}}, {"quantity": "1000 over the mean static permittivity", "methods_and_checks": [{"for": ["n = 0"], "about": "DFT in VASP at 0 K, in small ordered cells, from structures that the learned potential PET-MAD proposed. Each functional has its own relaxations. A ferroelectric cell's permittivity is that of one frozen domain. So a dopant or strain that makes it more polar can lower it here, and yet raise it at room temperature, by bringing the Curie point nearer. No such permittivity has a check against measurements. Of the checks against measurements that bear on such cells, r²SCAN+rVV10 passed 2 and missed 3, as the members' records say. Undoped SrTiO₃ is slightly ferroelectric here in r²SCAN+rVV10 and PBEsol, but not in the LDA, so a change that undoes this can raise its permittivity. The real crystal isn't polar even when cold, because of its ions' quantum motion, which is left out here."}, {"for": ["n = 1 in 4 formula units, Sr₃BaTi₄O₁₂", "n = 4 in 8 formula units, Sr₄Ba₄Ti₈O₂₄"], "about": "DFT in VASP at 0 K, in small ordered cells, from structures that the learned potential PET-MAD proposed. Each functional has its own relaxations. A ferroelectric cell's permittivity is that of one frozen domain. So a dopant or strain that makes it more polar can lower it here, and yet raise it at room temperature, by bringing the Curie point nearer. No such permittivity has a check against measurements. Of the checks against measurements that bear on such cells, r²SCAN+rVV10 passed 2 and missed 4, as the members' records say. It missed the check of changes with doping and alloying. A doped cell is one arrangement in one shape of cell, either of which can decide the sign of a change. Undoped SrTiO₃ is slightly ferroelectric here in r²SCAN+rVV10 and PBEsol, but not in the LDA, so a change that undoes this can raise its permittivity. The real crystal isn't polar even when cold, because of its ions' quantum motion, which is left out here."}], "members": [{"member": "n = 0", "note": "By formal charges, its ions' shifts give a polarisation in µC/cm² of 11 in r²SCAN+rVV10, 14.3 in PBEsol and 2.9 in the LDA. Its own record lists a doubt.", "r²SCAN+rVV10": 2.5, "PBEsol": 4.4, "LDA": 1.0}, {"member": "n = 1 in 4 formula units, Sr₃BaTi₄O₁₂", "note": "By formal charges, its ions' shifts give a polarisation in µC/cm² of 13.4 in r²SCAN+rVV10, 15.6 in PBEsol and 8.4 in the LDA. Its own record lists a doubt.", "r²SCAN+rVV10": 3.3, "PBEsol": 4.0, "LDA": 2.3}, {"member": "n = 4 in 8 formula units, Sr₄Ba₄Ti₈O₂₄", "note": "As the cell repeats, its added Ba atoms form an endless network of sites under 4 Å apart. By formal charges, its ions' shifts give a polarisation in µC/cm² of 16.3 in r²SCAN+rVV10, 17.3 in PBEsol and 11.4 in the LDA. Its own record lists a doubt.", "r²SCAN+rVV10": 4.3, "PBEsol": 4.3, "LDA": 4.8}], "agreement": {"margin": 0.3, "all methods": {"on_each_member's_sign": {"agree": 3, "disagree": 0}, "on_each_pair's_order": {"agree": 0, "disagree": 1, "too_close_to_tell": 2}}, "PBEsol against r²SCAN+rVV10": {"on_each_member's_sign": {"agree": 3, "disagree": 0}, "on_each_pair's_order": {"agree": 0, "disagree": 1, "too_close_to_tell": 2}, "mean_difference": 0.867, "mean_absolute_difference_as_percent_of_the_mean_size": 25.7, "mean_absolute_difference_in_changes_between_members_as_percent_of_their_mean_size": 105.6}, "LDA against r²SCAN+rVV10": {"on_each_member's_sign": {"agree": 3, "disagree": 0}, "on_each_pair's_order": {"agree": 3, "disagree": 0}, "mean_difference": -0.667, "mean_absolute_difference_as_percent_of_the_mean_size": 29.7, "mean_absolute_difference_in_changes_between_members_as_percent_of_their_mean_size": 111.1}}}, {"quantity": "the permittivity between fields of ±1 MV/cm normal to the film", "methods_and_checks": [{"for": ["n = 0"], "about": "DFT in VASP at 0 K, in small ordered cells, from structures that the learned potential PET-MAD proposed. Each functional has its own relaxations. Of the checks against measurements that bear on such cells, r²SCAN+rVV10 passed none and missed 1, as the members' records say."}, {"for": ["n = 1 in 4 formula units, Sr₃BaTi₄O₁₂", "n = 4 in 8 formula units, Sr₄Ba₄Ti₈O₂₄"], "about": "DFT in VASP at 0 K, in small ordered cells, from structures that the learned potential PET-MAD proposed. Each functional has its own relaxations. Of the checks against measurements that bear on such cells, r²SCAN+rVV10 passed none and missed 1, as the members' records say. A doped cell is one arrangement in one shape of cell, either of which can decide the sign of a change."}], "members": [{"member": "n = 0", "note": "The field switches it in every functional. Its own record lists a doubt.", "r²SCAN+rVV10": 278.0, "PBEsol": 304.0, "LDA": 245.0}, {"member": "n = 1 in 4 formula units, Sr₃BaTi₄O₁₂", "note": "The field switches it in every functional. Its own record lists a doubt.", "r²SCAN+rVV10": 318.0, "PBEsol": 342.0, "LDA": 286.0}, {"member": "n = 4 in 8 formula units, Sr₄Ba₄Ti₈O₂₄", "note": "As the cell repeats, its added Ba atoms form an endless network of sites under 4 Å apart. The field switches it in every functional. Its own record lists a doubt.", "r²SCAN+rVV10": 349.0, "PBEsol": 363.0, "LDA": 304.0}], "agreement": {"margin": 9.1, "all methods": {"on_each_member's_sign": {"agree": 3, "disagree": 0}, "on_each_pair's_order": {"agree": 3, "disagree": 0}}, "PBEsol against r²SCAN+rVV10": {"on_each_member's_sign": {"agree": 3, "disagree": 0}, "on_each_pair's_order": {"agree": 3, "disagree": 0}, "mean_difference": 21.3, "mean_absolute_difference_as_percent_of_the_mean_size": 6.8, "mean_absolute_difference_in_changes_between_members_as_percent_of_their_mean_size": 16.9}, "LDA against r²SCAN+rVV10": {"on_each_member's_sign": {"agree": 3, "disagree": 0}, "on_each_pair's_order": {"agree": 3, "disagree": 0}, "mean_difference": -36.7, "mean_absolute_difference_as_percent_of_the_mean_size": 11.6, "mean_absolute_difference_in_changes_between_members_as_percent_of_their_mean_size": 18.3}}}, {"quantity": "the gap, in eV", "methods_and_checks": [{"for": ["n = 0"], "about": "DFT in VASP at 0 K, in small ordered cells, from structures that the learned potential PET-MAD proposed. Each functional has its own relaxations, but for the hybrids and any G₀W₀, which are on the r²SCAN+rVV10 structures. Of the checks against measurements that bear on such cells, HSE06 passed 1 and missed none, as the members' records say."}, {"for": ["n = 1 in 4 formula units, Sr₃BaTi₄O₁₂", "n = 4 in 8 formula units, Sr₄Ba₄Ti₈O₂₄"], "about": "DFT in VASP at 0 K, in small ordered cells, from structures that the learned potential PET-MAD proposed. Each functional has its own relaxations, but for the hybrids and any G₀W₀, which are on the r²SCAN+rVV10 structures. Of the checks against measurements that bear on such cells, HSE06 passed 1 and missed none, as the members' records say. A doped cell is one arrangement in one shape of cell, either of which can decide the sign of a change."}], "members": [{"member": "n = 0", "note": "Its own record lists a doubt.", "r²SCAN+rVV10": 2.39, "PBEsol": 2.12, "LDA": 1.98, "HSE06": 3.51, "dielectric-dependent hybrid": 3.45}, {"member": "n = 1 in 4 formula units, Sr₃BaTi₄O₁₂", "note": "Its own record lists a doubt.", "r²SCAN+rVV10": 2.36, "PBEsol": 1.98, "LDA": 1.88, "HSE06": 3.47, "dielectric-dependent hybrid": 3.4}, {"member": "n = 4 in 8 formula units, Sr₄Ba₄Ti₈O₂₄", "note": "As the cell repeats, its added Ba atoms form an endless network of sites under 4 Å apart. Its own record lists a doubt.", "r²SCAN+rVV10": 2.37, "PBEsol": 1.98, "LDA": 1.87, "HSE06": 3.48, "dielectric-dependent hybrid": 3.41}], "agreement": {"margin": 0.02, "all methods": {"on_each_member's_sign": {"agree": 3, "disagree": 0}, "on_each_pair's_order": {"agree": 1, "disagree": 0, "too_close_to_tell": 2}}, "PBEsol against r²SCAN+rVV10": {"on_each_member's_sign": {"agree": 3, "disagree": 0}, "on_each_pair's_order": {"agree": 1, "disagree": 0, "too_close_to_tell": 2}, "mean_difference": -0.347, "mean_absolute_difference_as_percent_of_the_mean_size": 14.6, "mean_absolute_difference_in_changes_between_members_as_percent_of_their_mean_size": 400.0}, "LDA against r²SCAN+rVV10": {"on_each_member's_sign": {"agree": 3, "disagree": 0}, "on_each_pair's_order": {"agree": 1, "disagree": 0, "too_close_to_tell": 2}, "mean_difference": -0.463, "mean_absolute_difference_as_percent_of_the_mean_size": 19.5, "mean_absolute_difference_in_changes_between_members_as_percent_of_their_mean_size": 300.0}, "HSE06 against r²SCAN+rVV10": {"on_each_member's_sign": {"agree": 3, "disagree": 0}, "on_each_pair's_order": {"agree": 1, "disagree": 0, "too_close_to_tell": 2}, "mean_difference": 1.11, "mean_absolute_difference_as_percent_of_the_mean_size": 46.9, "mean_absolute_difference_in_changes_between_members_as_percent_of_their_mean_size": 33.3}, "dielectric-dependent hybrid against r²SCAN+rVV10": {"on_each_member's_sign": {"agree": 3, "disagree": 0}, "on_each_pair's_order": {"agree": 1, "disagree": 0, "too_close_to_tell": 2}, "mean_difference": 1.05, "mean_absolute_difference_as_percent_of_the_mean_size": 44.1, "mean_absolute_difference_in_changes_between_members_as_percent_of_their_mean_size": 66.7}}}]}